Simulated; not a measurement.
{"formula": "BiMgIO6", "space_group": "P312", "property": "lattice thermal conductivity", "of": {"temperature_K": 600}, "method": {"name": "the phonons' Boltzmann equation with three-phonon, four-phonon and isotope scattering, and wave-like tunnelling between branches, on forces from r²SCAN", "program": "The DFT code, phono3py 4.13 and FourPhonon 1.3, with our own scripts for the force constants", "known_error": "In our test of r²SCAN near 300 K on 44 crystals that are bonded in three dimensions, it lay typically 13% above single crystals' measured values and 50% above polycrystals', and one in ten was off by a factor of 2."}, "notes": ["The crystal is taken as perfectly ordered, and any mixing of its elements on one kind of site, as in a solid solution, would usually lower the conductivity, and greatly if their masses differ widely.", "The conductivity is a mean over directions, for the perfect lattice as it is at 0 K, whether or not that survives to this temperature.", "The force constants were fitted to the forces in 158 randomly displaced supercells, with Born charges found by perturbation theory with r²SCAN.", "The strongest bonds set the cubic forces' share, which says little of a loosely held atom.", "The carriers' medians are weighted by the heat that each mode carries, and that of the free path needn't be the product of the other two. These medians follow whichever modes still carry the heat, so more scattering can raise them.", "Branches are counted from the lowest at each wavevector.", "The phonons' mesh has 1,331 wavevectors, and a listed mode's share of the heat is that of all its equivalent wavevectors together. The modes nearest Γ also stand for the longer waves that the mesh misses, so their shares, and those of the lowest frequencies, depend on the mesh.", "Tunnelling between branches is in the conductivity, and is left out of the shares of the heat and of the medians.", "Wavevectors q are in the reciprocal axes of the conventional cell.", "The vibrations are calculated without spin–orbit coupling, which can shift them with such heavy atoms.", "The remaining notes are on the crystal's structure and ground state.", "With spin–orbit coupling a gap in r²SCAN is usually too narrow, so it needn't be nearer the real one than the gap without."], "values": {"conductivity_W_per_m_K": 2.6, "conductivity_by_axis_W_per_m_K": {"a": 2.7, "b": 2.7, "c": 2.4}, "isotopically_pure_conductivity_W_per_m_K": 2.6, "conductivity_in_100_nm_grains_W_per_m_K": 2.2, "conductivity_by_axis_within_one_100_nm_grain_W_per_m_K": {"a": 2.2, "b": 2.2, "c": 2.1}, "frequency_below_which_heat_is_carried_in_100_nm_grains_cm-1": {"50%": 73, "90%": 463}, "percent_of_heat_by_the_lowest_three_branches_in_100_nm_grains": 59, "lattice_thermal_diffusivity_mm2_per_s": 0.89, "isochoric_heat_capacity_MJ_per_m3_K": 2.94, "heat_carriers": {"median_free_path_nm": 9.4, "median_speed_km_per_s": 2.4, "median_lifetime_ps": 3.8, "percent_of_heat_capacity_that_carries_half_the_heat": 1.2}, "frequency_below_which_heat_is_carried_cm-1": {"50%": 63, "90%": 421}, "percent_of_heat_by_frequency_cm-1": {"0 to 100": 67, "100 to 200": 12, "200 to 300": 5, "300 to 400": 6, "400 to 500": 4, "500 to 600": 3, "over 600": 4}, "percent_of_heat_by_branch": {"1": 25, "2": 18, "3": 23, "4": 4, "5": 3, "6": 4, "7 to 27": 23}, "modes_that_carry_the_most_heat": [{"branch": 1, "at": "q = (1/11, 0, 1/11)", "equivalent_wavevectors": 12, "frequency_cm-1": 25, "speed_km_per_s": 2.9, "lifetime_ps": 33, "percent_of_heat": 6.5}, {"branch": 3, "at": "q = (1/11, 0, 0)", "equivalent_wavevectors": 6, "frequency_cm-1": 39, "speed_km_per_s": 5.6, "lifetime_ps": 14, "percent_of_heat": 5.9}, {"branch": 1, "at": "q = (1/11, 0, 0)", "equivalent_wavevectors": 6, "frequency_cm-1": 17, "speed_km_per_s": 2.4, "lifetime_ps": 48, "percent_of_heat": 3.6}, {"branch": 3, "at": "q = (1/11, 0, 1/11)", "equivalent_wavevectors": 12, "frequency_cm-1": 51, "speed_km_per_s": 5.2, "lifetime_ps": 5.8, "percent_of_heat": 3.6}, {"branch": 2, "at": "q = (1/11, 0, 1/11)", "equivalent_wavevectors": 12, "frequency_cm-1": 28, "speed_km_per_s": 3.5, "lifetime_ps": 13, "percent_of_heat": 3.5}, {"branch": 2, "at": "q = (1/11, 0, 0)", "equivalent_wavevectors": 6, "frequency_cm-1": 25, "speed_km_per_s": 3.5, "lifetime_ps": 12, "percent_of_heat": 1.9}, {"branch": 3, "at": "q = (0, 0, 1/11)", "equivalent_wavevectors": 2, "frequency_cm-1": 31, "speed_km_per_s": 5.0, "lifetime_ps": 16, "percent_of_heat": 1.9}, {"branch": 3, "at": "q = (1/11, 1/11, 0)", "equivalent_wavevectors": 6, "frequency_cm-1": 65, "speed_km_per_s": 4.9, "lifetime_ps": 5.4, "percent_of_heat": 1.3}], "heat_capacity_weighted_anharmonic_linewidth_percent_of_frequency": 3.4, "cubic_forces_at_classical_thermal_displacements_percent_of_harmonic": 19, "four_phonon_percent_of_heat_carrying_phonons_scattering": 13, "tunnelling_percent_of_conductivity": 16}, "structure": {"cell": {"a": 5.225, "c": 4.936}, "sites": [["Bi", "1a", 0, 0, 0], ["Mg", "1d", "1/3", "2/3", 0.5], ["I", "1f", "2/3", "1/3", 0.5], ["O", "6l", 0.3796, 0.0252, 0.7151]], "relaxed_in": "r²SCAN", "starting_structure": "a calculated one from the Alexandria database"}, "ground_state": {"method": "r²SCAN", "program": "dft", "energy_above_hull_meV_per_atom": 0, "magnetic_order": "none"}, "notes_on_the_results": {"notes": ["The conductivity would be 13% higher without four-phonon scattering, and 1% lower in the relaxation-time approximation.", "Our own correction for the longest sound waves, which phono3py's mesh samples poorly, gives 10% of the conductivity.", "The grains' walls are taken to scatter every phonon. The conductivity in grains includes 0.41 W/(m K) of tunnelling, which was calculated again with the walls' scattering added to the modes' widths. The values by axis within one grain include tunnelling.", "Tunnelling isn't calculated again for the mean values without four-phonon scattering and with one isotope of each element, but is held at 0.41 W/(m K).", "By the fitted force constants, the lowest optical mode at Γ is 101 cm⁻¹, moving the atoms mostly along c, with 49% of its kinetic energy on Bi, 35% on O and 15% on I; and the lowest mode of the waves that double the cell, at L, is 51 cm⁻¹, moving the atoms mostly perpendicular to c, with 73% of its kinetic energy on Bi, 12% on I and 11% on O. A mode can be low because its atoms are heavy, so these shares needn't show which atom is held most loosely.", "A separate calculation of its harmonic spectrum, by frozen waves, found no imaginary mode at its own wavevectors.", "The remaining notes are on the crystal's structure and ground state.", "Without spin–orbit coupling, a wide gap in r²SCAN of an oxide of Bi is typically within about 10% of the measured edge of absorption."]}, "run_times": {"this_property": ["Drawing of randomly displaced supercells: 2 s on 4 vCPUs (Intel Xeon).", "r²SCAN single point, 148 runs: from 9 s (27 atoms, 9 k-points) to 52 s (45 atoms, 9 k-points) on 4 vCPUs (Intel Xeon), summing to 59 min.", "r²SCAN single point, 14 runs (45 atoms, 12 k-points): 5 to 21 s each on 16 vCPUs, summing to 2.5 min.", "r²SCAN DFPT permittivity and Born charges with their ground state (9 atoms, 150 k-points, further k-points of its own for the field's response): 24 s on 16 vCPUs (Intel Xeon).", "phono3py and FourPhonon, phonon Boltzmann transport with three-phonon scattering and randomly sampled four-phonon processes, after a fit of force constants to given forces (9 atoms, 1,331 three-phonon q-points): 3.8 min on 16 vCPUs (AMD EPYC).", "Together these used 5.7 vCPU-hours."]}}